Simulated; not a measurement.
{"formula": "RbNdTeSe", "space_group": "R3m", "property": "relaxed structure and formation energy", "method": {"name": "r²SCAN+rVV10", "program": "our DFT code"}, "notes": ["A learned potential took the relaxation's first steps, and DFT finished it. No distortion of lower symmetry was looked for, except any that an order of spins or orbitals brings, so the crystal may be unstable against one.", "The values with spin–orbit coupling rest on a further run, with no atom moved. All the others leave it out.", "The hull is built from a list of measured and predicted phases of these elements, in the same method. Most of those were relaxed by a learned potential and then loosely by DFT, which in a few left the potential's cell as it was.", "Our list of phases has no other structure of this formula, so none was compared.", "Nd is calculated as trivalent, with its 4f electrons held in the core, so their moment and levels are left out. Its PAW file is pslibrary's, regenerated with an added f projector that was set by agreement with VASP.", "Holding 4f in the core leaves false steps in formation energy from one lanthanide to the next. The energy above the hull mostly cancels these steps. A frozen 4f shell overstates the lanthanides' contraction. In our r²SCAN tests against measured cells, insulators' volumes were typically 2% too large with Pr or Nd and 1 to 2% too small with Dy to Tm, against 0.5% too large with Y, La or Lu.", "The gap in r²SCAN+rVV10 is typically 20 to 30% too narrow, by our tests.", "With spin–orbit coupling a gap in r²SCAN+rVV10 is usually too narrow, so it needn't be nearer the real one than the gap without.", "Its values with spin–orbit coupling are our DFT code's without it, plus the changes that VASP finds in r²SCAN, since our DFT code can't add it with our PAW files that hold 4f electrons in the core."], "values": {"formation_energy_eV_per_atom": -1.836, "energy_above_hull_meV_per_atom": 12, "band_gap_eV": 1.65, "gap_is_direct": false, "least_direct_gap_eV": 2.31, "density_g_per_cm3": 5.12, "volume_Å3_per_atom": 35.38, "magnetic_order_without_4f_moments": "none", "formation_energy_with_spin_orbit_eV_per_atom": -1.827, "band_gap_with_spin_orbit_eV": 1.4, "least_direct_gap_with_spin_orbit_eV": 2.18, "dimensions_of_bonding": 3, "is_polar": true, "nearest_neighbours_Å": {"Nd–Se": 3.0, "Nd–Te": 3.17, "Rb–Se": 3.47}, "neighbours": {"Rb": "3 Se at 3.47 Å and 3 Te at 3.59 Å [RbSe₃Te₃ octahedron, angles 77 to 102°]", "Nd": "3 Se at 3.00 Å and 3 Te at 3.17 Å [NdSe₃Te₃ octahedron, angles 87 to 96°]", "Te": "3 Nd at 3.17 Å and 3 Rb at 3.59 Å", "Se": "3 Nd at 3.00 Å and 3 Rb at 3.47 Å"}, "lowest_mixture_of_other_formulas": [{"formula": "RbNdSe2", "space_group": "R-3m", "share_of_atoms": 0.5, "formation_energy_eV_per_atom": -2.024, "structure_is_from": "the Materials Project"}, {"formula": "RbNdTe2", "space_group": "R-3m", "share_of_atoms": 0.5, "formation_energy_eV_per_atom": -1.672, "structure_is_from": "the Materials Project"}], "energy_above_that_mixture_meV_per_atom": 12}, "structure": {"cell": {"a": 4.463, "c": 24.607}, "sites": [["Rb", "3a", 0, 0, 0], ["Nd", "3a", 0, 0, 0.4901], ["Te", "3a", 0, 0, 0.2318], ["Se", "3a", 0, 0, 0.7613]], "relaxed_in": "r²SCAN+rVV10", "before_relaxation": {"source": "a calculated one from the Open Quantum Materials Database", "space_group": "R3m", "cell": {"a": 4.501, "c": 24.924}, "sites": [["Rb", "3a", 0, 0, 0], ["Nd", "3a", 0, 0, 0.4907], ["Te", "3a", 0, 0, 0.2317], ["Se", "3a", 0, 0, 0.7628]]}}, "notes_on_the_results": {"notes": ["Through its 3 Te and 3 Se, Nd shares edges with 6 Nd. That count leaves out Rb.", "The formation energy is relative to bcc Rb, double hcp Nd, trigonal Te and trigonal Se.", "No moments survive from a start with parallel spins.", "The band gap is indirect, from Γ to the zone-boundary point k = (0, 0.5, 1). The least direct gap lies at the zone-boundary point k = (0, 0.5, 1). Here k is in the reciprocal axes of the conventional cell.", "In VASP's r²SCAN, the gap with spin–orbit coupling is 1.45 eV, against 1.70 eV without it. Its band edges weren't searched for again with spin–orbit coupling, so its gap with that may be too wide."], "on_the_method": {"known_error": "On compounds with a large volume per atom in our tests, it missed measured formation enthalpies by 0.06 eV per atom and volumes by 1.7% on average. Its competing phases and elements may have used any of our builds. Put on one zero, their energies agreed within 0.13 meV per atom in nine of ten, but about one magnetic run in fifty ended in another state."}}, "run_times": {"relaxation_and_ground_state": ["The learned potential PET-OMat, first guess at the structure, which DFT may not use (4 atoms): 10 s on 4 vCPUs (AMD EPYC).", "Our DFT code, r²SCAN+rVV10 single point (4 atoms, 64 k-points, spin-polarised): 28 s on 4 vCPUs (Intel Xeon).", "Our DFT code, r²SCAN+rVV10 relaxation, 2 runs (4 atoms): 8 s (64 k-points, 6 steps) and 16 s (338 k-points, 3 steps) on 4 vCPUs (Intel Xeon).", "Our DFT code, r²SCAN+rVV10 single point with band energies, 2 runs (4 atoms, 64 k-points): 7 s (bands at 8 k-points) and 11 s (bands at 51 k-points) on 4 vCPUs (Intel Xeon)."]}}